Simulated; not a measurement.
{"formula": "ScSnTe3", "space_group": "P2_1/m", "property": "band gap", "method": {"name": "HSE06, without phonons or spin–orbit coupling, but for the values that name the coupling", "program": "dft", "known_error": "In our tests HSE06 closed several narrow gaps, of up to 0.3 eV, and an optical one of 0.75 eV. A zero can also be false where the real crystal has a lower symmetry."}, "notes": ["The calculation keeps the crystal's symmetry, so it could miss a gap that needs orbitals or charges to order, or atoms to pair."], "values": {"band_gap_eV": 0.0, "band_gap_with_spin_orbit_eV": 0.0}, "structure": {"cell": {"a": 7.439, "b": 4.144, "c": 10.272, "beta": 90.45}, "sites": [["Sc", "2e", 0.0728, 0.25, 0.3272], ["Sn", "2e", 0.4257, 0.25, 0.705], ["Te", "2e", 0.0805, 0.25, 0.8332], ["Te", "2e", 0.3828, 0.25, 0.1545], ["Te", "2e", 0.7593, 0.25, 0.5022]], "relaxed_in": "r²SCAN+rVV10", "starting_structure": "a calculated one from the Alexandria database"}, "ground_state": {"method": "r²SCAN+rVV10", "program": "dft", "energy_above_hull_meV_per_atom": 49, "band_gap_eV": 0.0, "band_gap_with_spin_orbit_eV": 0.0, "magnetic_order": "none"}, "notes_on_the_results": {"notes": ["When HSE06 is made self-consistent with spin–orbit coupling, there is still no gap."]}, "run_times": {"this_property": ["HSE06 single point with band energies (10 atoms, 72 k-points, bands at 9 k-points): 29 s on 32 vCPUs (AMD EPYC).", "r²SCAN+SOC single point with band energies (10 atoms, 96 k-points, with a search for the band edges over many further k-points): 20 s on 16 vCPUs (AMD EPYC).", "HSE06+SOC single point with band energies (10 atoms, 72 k-points, bands at 2 k-points): 4.8 min on 32 vCPUs (AMD EPYC).", "r²SCAN single point (10 atoms, 36 k-points): 8 s on 4 vCPUs (AMD EPYC).", "r²SCAN single point (10 atoms, 270 k-points): 12 s on 16 vCPUs (AMD EPYC).", "r²SCAN single point with band energies (10 atoms, 144 k-points, bands at 211 k-points): 17 s on 16 vCPUs (AMD EPYC).", "Together these used 3.0 vCPU-hours."]}}